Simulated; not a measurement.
{"formula": "Cu2AuZn", "space_group": "P4/mmm", "property": "orbital make-up of the electronic states", "method": {"name": "r²SCAN, with Löwdin's projections of the states", "program": "our DFT code", "known_error": "In our tests on 61 crystals, our DFT code and VASP agreed within 0.05 eV on a centre and 1 point on a share nine times in ten, but another choice of orbitals often changes a share by 10 to 60% of itself, and typically moves a centre by 0.1 eV, or by 0.3 for an early metal's d and 0.7 for a metal's p."}, "notes": ["Our DFT code projects the states on free atoms' orbitals, made orthogonal by Löwdin's method, and our own script averages over energy, so counts and shares are approximate.", "A shell's centre is the mean energy of the middle 80% of its filled states, over all its element's atoms, and its marks are the means around their 10% and 90% points. Its count includes its share of the bonds, so a formally empty shell has one too.", "In our tests against measurement (in arXiv:1505.05245 and arXiv:2007.11150), r²SCAN put the d states of Zn and Cd 1.6 to 3.2 eV too high.", "Energies are from the Fermi level, and states are counted down to −12 eV, or −17 for Zn 3d. A shell may have gaps between its marks, so its centre is a mean and needn't be a level. Weight in a distant band can pull a mark far out, and the centre too.", "Densities of states are of both spins, and are converged to about 5%, except beside narrow peaks and in dips. Those at the Fermi level are averaged over about 0.1 eV, so beside a steep edge they take in its tail.", "These states are calculated without spin–orbit coupling, which would split Au 5d."], "caution": "Some of these results are doubtful; see the notes after them.", "values": {"filled_shells": {"Cu 3d": {"electrons_per_atom": 9.8, "centre_eV": -3.01, "lower_mark_eV": -4.6, "upper_mark_eV": -2.2}, "Au 5d": {"electrons_per_atom": 9.7, "centre_eV": -5.41, "lower_mark_eV": -7.0, "upper_mark_eV": -3.0}, "Zn 3d": {"electrons_per_atom": 10.0, "centre_eV": -7.82, "lower_mark_eV": -8.1, "upper_mark_eV": -6.8}}, "states_at_the_fermi_level_per_eV_per_atom": 0.28, "mean_states_per_eV_per_atom_in_ranges_from_the_fermi_level": {"−1.5 to 0 eV": 0.25, "−0.3 to 0 eV": 0.29, "0 to 0.3 eV": 0.29, "0 to 1.5 eV": 0.26}, "shares_at_the_fermi_level_percent": {"Cu 3d": 18, "Au 5d": 8, "the rest": 74}, "states_at_the_fermi_level_per_eV_per_atom_of_its_element": {"Cu 3d": 0.099, "Au 5d": 0.09, "Zn 3d": 0.005}}, "structure": {"cell": {"a": 3.795, "c": 3.759}, "sites": [["Cu", "2e", 0, 0.5, 0.5], ["Au", "1a", 0, 0, 0], ["Zn", "1c", 0.5, 0.5, 0]], "relaxed_in": "r²SCAN", "starting_structure": "a calculated one from the Alexandria database"}, "ground_state": {"method": "r²SCAN", "program": "our DFT code", "energy_above_hull_meV_per_atom": 0, "magnetic_order": "none"}, "notes_on_the_results": {"notes": ["Within 1.5 eV of the Fermi level the density of states, per eV and atom and averaged over about 0.1 eV, is highest (0.30) at −0.20 eV. Within 1.5 eV of the Fermi level it is lowest (0.19) at −1.20 eV.", "The rest of the states lies in shells that aren't named, such as most elements' outer s, or in no orbital, as between the atoms. At the Fermi level it is so large that the named shells are a poor description. Most metals' empty p shells aren't projected on, so their neighbours' counts and shares take in part of that weight."]}, "run_times": {"this_property": ["Our DFT code, r²SCAN single point with density of states (4 atoms, 810 k-points, 5,202-point k-mesh for the density of states): 21 s on 4 vCPUs (AMD EPYC)."]}}